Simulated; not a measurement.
{"formula": "LiAuAl", "space_group": "P6_3/mmc", "property": "optical response and colour of a metal", "method": {"name": "r²SCAN", "program": "dft", "known_error": "In our tests on 21 metals, its reflectance near 633 nm missed the measured one by 4 percentage points in the median, but by 19 to 28 in copper, TiN and AuAl₂, and in an earlier test by 38 in VN."}, "notes": ["The spectrum is that of independent particles, without local fields or spin–orbit coupling. The free electrons' damping isn't calculated, but taken as 0.1 eV. The transitions between bands are smeared by 0.1 eV, and their lifetimes, which would smooth peaks and dips, are left out.", "A reflectance is a flat surface's at normal incidence, and the colour is that of its mirror reflection in daylight. They and ε are means over polarisations. The film is free-standing and has that mean ε, and the sunlight is AM1.5G. The sphere is far smaller than the wavelength, and a value for a range is a mean over photon energy. The dip is the lowest clear local minimum from 390 to 750 nm, and its place is only rough.", "r²SCAN puts the filled d bands of Au too high, so any transitions from them begin too low, in a true metal by some tenths of an eV.", "The lowest plasmon is taken as the first energy at which ε₁ rises through zero with an ε₂ under 2, or under 5 if that zero is sharp. The strongest peak of energy loss can lie far higher. Over 8 eV ε₁ often grazes zero, so the plasmon can be many eV wide, and another zero could have counted. Its energy hasn't been tested against measurement."], "caution": "The crystal's structure or ground state is in some doubt; see the notes after the results.", "structure": {"cell": {"a": 4.458, "c": 5.469}, "sites": [["Li", "2a", 0, 0, 0], ["Au", "2c", "1/3", "2/3", 0.25], ["Al", "2d", "1/3", "2/3", 0.75]], "relaxed_in": "r²SCAN", "starting_structure": "a calculated one from the Open Quantum Materials Database"}, "values": {"unscreened_plasma_energy_of_free_electrons_eV": 7.37, "least_unscreened_plasma_energy_over_polarisations_eV": 7.22, "polarisation_of_plasmon_and_onset": "none, as they are those of the mean ε", "lowest_plasmon_eV": 10.87, "interband_onset_eV": null, "reflectance_percent": {"450 nm": 63, "550 nm": 77, "633 nm": 79, "650 nm": 80}, "permittivity_at_633_nm": {"ε1": -21, "ε2": 14}, "dip_in_reflectance": {"wavelength_nm": 420, "reflectance_percent": 58}, "interband_ε2": {"0.5 eV": 54, "0.75 eV": 65, "1 eV": 40, "1.25 eV": 29, "1.5 eV": 23, "2 eV": 13, "3 eV": 7.7, "5 eV": 3.7}, "plasmonic_quality_−ε1/ε2_at_633_nm": 1.5, "colour_CIELAB": {"L*": 90, "a*": -3, "b*": 10, "C*": 10}, "sunlight_absorbed_by_an_opaque_piece_percent": 22, "daylight_through_a_10_nm_film_percent": 28, "width_of_hyperbolic_range_eV": 0.0, "absorption_of_a_small_sphere_in_water_um2_per_um3": {"400 to 700 nm": 18, "700 to 1350 nm": 2.7}, "mean_interband_ε2_from_800_to_2500_nm": 43}, "ground_state": {"method": "r²SCAN", "program": "dft", "energy_above_hull_meV_per_atom": 0, "magnetic_order": "none"}, "notes_on_the_results": {"notes": ["The free electrons' plasma energy is 7.37 eV (7.2 across c and 7.7 along c). With the transitions between bands, the lowest plasmon lies at 10.87 eV, where the mean ε₁ rises through zero and ε₂, with the free electrons' part, is 1.2.", "Up to 8 eV, the mean ε₂ of the transitions between bands has local peaks of 67 at 0.7 eV and 8.2 at 3.2 eV. It is already over 1 at 0.3 eV, the lowest energy that is looked at, so no onset is given. A clear window, in which it stays under 1 just above the plasmon, is looked for only where the plasmon lies under 5 eV.", "At 633 nm, depending on the polarisation, it reflects 77% across c and 84% along c, a contrast of 7 points.", "The absorption of a small sphere of it in water has no strong, clear peak between 0.5 and 5 eV, but rises to 151 μm² per μm³ by 5 eV. The sphere's plasmon needs ε₁ near −3.5 and a small ε₂.", "The remaining notes are on the crystal's structure and ground state.", "Learned potentials relaxed some other structures of this formula and put them higher, and DFT didn't calculate them, so one may still be lower."]}, "run_times": {"this_property": ["r²SCAN single point with independent-particle optics (6 atoms, 800 k-points, 56 bands, k·p interpolation between the k-points): 39 s on 4 vCPUs (Intel Xeon)."]}}